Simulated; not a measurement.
{"formula": "ZrTi2Ge", "space_group": "Cmcm", "property": "orbital make-up of the electronic states", "method": {"name": "r²SCAN, with Löwdin's projections of the states", "program": "our DFT code", "known_error": "In our tests on 61 crystals, our DFT code and VASP agreed within 0.05 eV on a centre and 1 point on a share nine times in ten, but another choice of orbitals often changes a share by 10 to 60% of itself, and typically moves a centre by 0.1 eV, or by 0.3 for an early metal's d and 0.7 for a metal's p."}, "notes": ["Our DFT code projects the states on free atoms' orbitals, made orthogonal by Löwdin's method, and our own script averages over energy, so counts and shares are approximate.", "A shell's centre is the mean energy of the middle 80% of its filled states, over all its element's atoms, and its marks are the means around their 10% and 90% points. Its count includes its share of the bonds, so a formally empty shell has one too.", "Energies are from the Fermi level, and states are counted down to −17 eV. A shell may have gaps between its marks, so its centre is a mean and needn't be a level. Weight in a distant band can pull a mark far out, and the centre too.", "Densities of states are of both spins, and are converged to about 5%, except beside narrow peaks and in dips. Those at the Fermi level are averaged over about 0.1 eV, so beside a steep edge they take in its tail.", "The rest of the states lies in shells that aren't named, such as most elements' outer s, or in no orbital, as between the atoms. Most metals' empty p shells aren't projected on, so their neighbours' counts and shares take in part of that weight."], "caution": "The crystal's structure or ground state is in some doubt; see the notes after the results.", "values": {"filled_shells": {"Zr 4d": {"electrons_per_atom": 3.2, "centre_eV": -1.32, "lower_mark_eV": -4.0, "upper_mark_eV": -0.3}, "Ti 3d": {"electrons_per_atom": 2.8, "centre_eV": -1.12, "lower_mark_eV": -3.4, "upper_mark_eV": -0.2}, "Ge 4s": {"electrons_per_atom": 1.4, "centre_eV": -8.95, "lower_mark_eV": -9.7, "upper_mark_eV": -6.4}, "Ge 4p": {"electrons_per_atom": 3.3, "centre_eV": -2.79, "lower_mark_eV": -4.3, "upper_mark_eV": -1.0}}, "states_at_the_fermi_level_per_eV_per_atom": 0.92, "mean_states_per_eV_per_atom_in_ranges_from_the_fermi_level": {"−1.5 to 0 eV": 1.25, "−0.3 to 0 eV": 1.06, "0 to 0.3 eV": 0.83, "0 to 1.5 eV": 0.95}, "shares_at_the_fermi_level_percent": {"Ti 3d": 71, "Zr 4d": 19, "Ge 4p": 3, "the rest": 7}, "states_at_the_fermi_level_per_eV_per_atom_of_its_element": {"Zr 4d": 0.7, "Ti 3d": 1.3, "Ge 4s": 0.013, "Ge 4p": 0.11}}, "structure": {"cell": {"a": 3.533, "b": 10.263, "c": 8.018}, "sites": [["Zr", "4c", 0, 0.056, 0.25], ["Ti", "8f", 0, 0.3623, 0.0406], ["Ge", "4c", 0, 0.7688, 0.25]], "relaxed_in": "r²SCAN", "starting_structure": "a calculated one from the Alexandria database"}, "ground_state": {"method": "r²SCAN", "program": "our DFT code", "energy_above_hull_meV_per_atom": 95, "magnetic_order": "none"}, "notes_on_the_results": {"notes": ["Within 1.5 eV of the Fermi level the density of states, per eV and atom and averaged over about 0.1 eV, is highest (1.85) at −0.65 eV. It stays above half of that from −1.08 to −0.03 eV. Within 1.5 eV of the Fermi level it is lowest (0.55) at +0.55 eV.", "The remaining notes are on the crystal's structure and ground state.", "Another structure of this formula, one from Alexandria in space group Cmcm too but with its atoms arranged differently, lies 91 meV per atom below the crystal."]}, "run_times": {"this_property": ["Our DFT code, r²SCAN single point with density of states (8 atoms, 605 k-points, 3,200-point k-mesh for the density of states): 52 s on 16 vCPUs (Intel Xeon)."]}}